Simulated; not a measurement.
{"formula": "Ca4Pd3", "space_group": "R-3m", "property": "orbital make-up of the electronic states", "method": {"name": "r²SCAN, with Löwdin's projections of the states", "program": "our DFT code", "known_error": "In our tests on 61 crystals, our DFT code and VASP agreed within 0.05 eV on a centre and 1 point on a share nine times in ten, but another choice of orbitals often changes a share by 10 to 60% of itself, and typically moves a centre by 0.1 eV, or by 0.3 for an early metal's d and 0.7 for a metal's p."}, "notes": ["Our DFT code projects the states on free atoms' orbitals, made orthogonal by Löwdin's method, and our own script averages over energy, so counts and shares are approximate.", "A shell's centre is the mean energy of the middle 80% of its filled states, over all its element's atoms, and its marks are the means around their 10% and 90% points. Its count includes its share of the bonds, so a formally empty shell has one too.", "Energies are from the Fermi level, and states are counted down to −12 eV. A shell may have gaps between its marks, so its centre is a mean and needn't be a level. Weight in a distant band can pull a mark far out, and the centre too.", "Densities of states are of both spins, and are converged to about 5%, except beside narrow peaks and in dips. Those at the Fermi level are averaged over about 0.1 eV, so beside a steep edge they take in its tail.", "The empty d shell of Ca is projected on for the shares, and not for the counts.", "The d shell of Ca is wide enough to take in part of the neighbours' states, so its weight at the Fermi level can be too high."], "caution": "Some of these results are doubtful; see the notes after them.", "structure": {"cell": {"a": 4.961, "c": 24.299}, "sites": [["Ca", "6c", 0, 0, 0.1246], ["Ca", "6c", 0, 0, 0.3749], ["Pd", "3a", 0, 0, 0], ["Pd", "6c", 0, 0, 0.252]], "relaxed_in": "r²SCAN", "starting_structure": "a calculated one from the Alexandria database"}, "values": {"filled_shells": {"Pd 4d": {"electrons_per_atom": 9.7, "centre_eV": -2.9, "lower_mark_eV": -3.4, "upper_mark_eV": -2.3}}, "states_at_the_fermi_level_per_eV_per_atom": 0.44, "mean_states_per_eV_per_atom_in_ranges_from_the_fermi_level": {"−1.5 to 0 eV": 0.36, "−0.3 to 0 eV": 0.34, "0 to 0.3 eV": 0.42, "0 to 1.5 eV": 0.58}, "shares_at_the_fermi_level_percent": {"Ca 3d": 49, "Pd 4d": 8, "the rest": 43}, "states_at_the_fermi_level_per_eV_per_atom_of_its_element": {"Ca 3d": 0.38, "Pd 4d": 0.087}}, "ground_state": {"method": "r²SCAN", "program": "our DFT code", "energy_above_hull_meV_per_atom": 34, "magnetic_order": "none"}, "notes_on_the_results": {"notes": ["Within 1.5 eV of the Fermi level the density of states, per eV and atom and averaged over about 0.1 eV, is highest (0.78) at +0.65 eV. Within 1.5 eV of the Fermi level it is lowest (0.26) at −0.30 eV.", "The rest of the states lies in shells that aren't named, such as most elements' outer s, or in no orbital, as between the atoms. At the Fermi level it is so large that the named shells are a poor description. Most metals' empty p shells aren't projected on, so their neighbours' counts and shares take in part of that weight.", "The remaining notes are on the crystal's structure and ground state.", "Another structure of this formula, one built by analogy with a form of Ca₄Rh₃, in space group C2/c, lies 29 meV per atom below the crystal."]}, "run_times": {"this_property": ["Our DFT code, r²SCAN single point with density of states, 2 runs (7 atoms, 9×9×9 k-mesh, 16×16×16 k-mesh for the density of states): 22 to 44 s each on 16 vCPUs (AMD EPYC).", "Of these, the runs added for the analysis of the shells (methods run: r²SCAN) used 12 vCPU-minutes.", "Of these, the runs added for the analysis of the Fermi level (methods run: r²SCAN) used 5.9 vCPU-minutes.", "A calculation may also rest on runs that weren't added for it."]}}